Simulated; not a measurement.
{"formula": "Cs2CO3", "space_group": "P6_3/mmc", "property": "refractive index and optical absorption", "method": {"name": "r²SCAN by independent particles, moved to HSE06's gap, without excitons, local fields, phonons or spin–orbit coupling", "program": "dft", "known_error": "In our tests on 54 crystals with direct gaps over 1.2 eV, it missed the refractive index measured below the gap by 3% on average, while Abbe numbers were about a quarter too high, and absorption near the edge was often only half the measured."}, "notes": ["The remaining notes are on the crystal's structure and ground state.", "The gap in r²SCAN is typically 20 to 30% too narrow, by our tests."], "caution": "The crystal's structure or ground state is in some doubt; see the notes after the results.", "values": {"refractive_index_at_long_wavelengths": 1.6, "electronic_permittivity": 2.57, "refractive_index_at_589_nm": 1.62, "refractive_index_at_589_nm_by_polarisation": {"across c": 1.65, "along c": 1.55}, "birefringence_at_long_wavelengths": 0.093, "birefringence_at_589_nm": 0.099, "abbe_number": 57, "onset_of_direct_absorption_at_1_per_μm_eV": 6.38, "onset_above_band_gap_eV": 1.49, "onset_of_direct_absorption_at_10_per_μm_eV": 7.18, "direct_absorption_at_589_nm_per_μm": 0, "efficiency_of_an_ideal_solar_cell_0.5_μm_thick_by_direct_absorption_percent": 0.0}, "structure": {"cell": {"a": 6.298, "c": 7.525}, "sites": [["Cs", "2a", 0, 0, 0], ["Cs", "2c", "1/3", "2/3", 0.25], ["C", "2d", "1/3", "2/3", 0.75], ["O", "6h", 0.7852, 0.5704, 0.25]], "relaxed_in": "r²SCAN", "starting_structure": "a calculated one from the Materials Cloud three-dimensional crystals database, as copied in the data set Massive Atomic Diversity"}, "ground_state": {"method": "r²SCAN", "program": "dft", "energy_above_hull_meV_per_atom": 14, "magnetic_order": "none"}, "notes_on_the_results": {"notes": ["Every transition is moved up by 1.10 eV, which makes the least direct gap 4.89 eV, as in HSE06. That is also its band gap.", "The transition across r²SCAN's least direct gap, at Γ, is forbidden or nearly so: its Kane energy 2|p|²/m is under 0.01 eV. The first transition at that point whose mean Kane energy is 1 eV or more lies 2.33 eV higher.", "Direct absorption that is under 1 per μm, but can still matter in a thick piece, begins at the least direct gap of 4.89 eV.", "Some polarisation reaches 1 per μm at 6.36 eV, and at 6.68 eV all of them do, a spread of 0.32 eV. By axis, it is first reached at 6.36 eV across c and 6.68 eV along c.", "Up to 12 eV, the mean ε₂, smoothed by 0.1 eV, has peaks of 2.9 at 8.9 eV and 1.2 at 11.0 eV.", "The onsets share the error of HSE06's gap. In our tests on crystals other than halides to which it gave 4 to 6 eV, HSE06 missed 14 measured band gaps by 0.4 eV on average, nearly always too narrow, and 28 edges of absorption by as much, either way.", "The remaining notes are on the crystal's structure and ground state.", "The crystal lies 14 meV per atom above another structure of this formula, one from the Materials Project in space group P2_1/c."]}, "run_times": {"this_property": ["HSE06 single point with band energies (12 atoms, 3×3×3 k-mesh, bands at 4 k-points): 11 s on 16 vCPUs (AMD EPYC).", "r²SCAN single point with independent-particle optics (12 atoms, 100 k-points, 90 bands, k·p interpolation between the k-points): 32 s on 4 vCPUs (Intel Xeon).", "r²SCAN single point with independent-particle optics (12 atoms, 100 k-points, 1 k-point for the optics, 26 empty bands): 11 s on 4 vCPUs (Intel Xeon).", "Together these used 5.8 vCPU-minutes."]}}